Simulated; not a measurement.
{"material": "amorphous Ge₄₇As₈Se₄₅", "nominal_atomic_percent": {"As": 8.0, "Ge": 47.0, "Se": 45.0}, "how_its_cells_were_made": "A learned potential (a NEP) cooled 6 melts of about 100 atoms (starting temperature 1200 K) at 0.7 K/ps, under 0.3 GPa, and another, PET-MAD, annealed them. VASP, in r²SCAN+rVV10 without spin, then relaxed each glass's atoms and volume at 0 K. The melts were cooled under a load, which was chosen to bring six trial glasses near their measured densities. So fast a quench leaves more disorder than a real glass has, and the composition may really crystallise or unmix.", "cells": 6, "density": {"method": "The volume that VASP's r²SCAN+rVV10 gave after the learned potential's quench.", "known_error": "It was about 4% under the measured density in 32 chalcogenide glasses and films.", "g_per_cm3": 4.79}, "thermal_conductivity": {"method": "Calculated by the harmonic theory of Allen and Feldman, in r²SCAN+rVV10 without spin, by our plane-wave PAW DFT code. That relaxed each cell's atoms again at its volume, to 0.003 eV/Å, and found its force constants by perturbation theory, at 300 eV and Γ. They were interpolated to 4×4×4 wavevectors, with the long-ranged forces of the Born charges. Those forces are left out in cell 1, where the filled and empty levels at that k-point, which may be a defect's, lie within 0.5 eV, and the levels there are smeared by 0.05 eV. A mode's diffusivity sums its couplings to the others by the heat flux, and we gave that sum's delta function a Gaussian's standard deviation of 0.43 to 0.44 meV, which is four spacings of the lower half of the modes. The modes have Bose–Einstein statistics, and the structure is frozen at every temperature. Anharmonicity, the long free paths of sound waves, any electrons' heat and a film's interfaces are left out.", "known_error": "It usually reads low, and it failed its check on changes. For about 35 chalcogenide glasses and films at room temperature, it gave a median of about 0.75 of the measured value, and 0.6 to 1.15 for eight in ten. Most bulk selenides read about 0.7, as did Ge₂Sb₂Te₅, the best-measured film, while one laboratory's films and two Te-rich glasses mostly read high. It followed the changes among bulk Ge–Ga–Se glasses, but among like tellurides it did worse than assuming none. Other temperatures are unchecked, and many such glasses soften or crystallise below 600 K.", "numerical_tests": "In tests on about ten chalcogenide cells, another k-point moved the value at 300 K by up to 4%, and the recommended 500 eV by about 1% at most. Leaving out the Born charges' forces lowered it by 2 to 6%. VASP's force constants, with our own sum, gave 7% more in one cell. Twice the atoms moved GeSe₂'s by −1 ± 3%.", "at_300_k_w_per_m_k": 0.211, "its_standard_error_over_the_cells": 0.005, "by_cell_at_300_k_w_per_m_k": {"1": 0.225, "2": 0.226, "3": 0.204, "4": 0.202, "5": 0.211, "6": 0.195}, "thermal_diffusivity_at_300_k_mm2_per_s": 0.141, "by_temperature_w_per_m_k": {"100 K": 0.185, "150 K": 0.2, "200 K": 0.206, "250 K": 0.209, "300 K": 0.211, "400 K": 0.212, "500 K": 0.213, "600 K": 0.214}}, "minimum_thermal_conductivity": {"method": "Cahill and Pohl's formula, for comparison, with the speeds of sound from Voigt's averages of VASP's r²SCAN+rVV10 elastic constants. For those a learned potential proposed how the ions follow a strain.", "known_error": "It reads high. For about 35 chalcogenides, the value at 300 K was a median 1.3 times the measured one, and 1.1 to 2.1 for eight in ten. Such cells' Young's moduli average about 14% under the measured ones, so the speeds are probably a little low.", "longitudinal_and_transverse_speeds_km_per_s": [2.89, 1.63], "at_300_k_w_per_m_k": 0.38, "at_high_temperature_w_per_m_k": 0.39}, "thermodynamics": {"method": "Our harmonic sums over the same r²SCAN+rVV10 modes of our DFT code, at constant volume.", "known_error": "They weren't checked against measurements. They leave out anharmonicity, expansion, the glass transition and the configurational entropy.", "heat_capacity_j_per_g_k": {"100 K": 0.226, "150 K": 0.272, "200 K": 0.294, "250 K": 0.306, "300 K": 0.313, "400 K": 0.32, "500 K": 0.323, "600 K": 0.325}, "vibrational_entropy_at_300_k_j_per_k_and_mole_of_atoms": 39.1, "zero_point_energy_mev_per_atom": 27.4}, "vibrations": {"method": "Our sums over the same harmonic r²SCAN+rVV10 modes and Allen–Feldman diffusivities of our DFT code, with the cells pooled. A participation ratio is 1 where all atoms share a mode's energy equally.", "known_error": "They weren't checked against measurements. In four cells of various glasses, VASP's wavenumbers agreed within about 5 cm⁻¹ (root mean square). So small a cell describes the lowest band poorly, and overstates a localised mode's participation ratio.", "columns": ["per cent of the modes", "their mean diffusivity in mm²/s", "per cent of the conductivity at 300 K", "their mean participation ratio at Γ", "per cent of the infrared intensity at Γ, by the Born charges of cells 2, 3, 4, 5 and 6"], "by_wavenumber_per_cm": {"0 to 20": [0.9, 0.907, 6.1, 0.19, 0.0], "20 to 40": [5.7, 0.384, 16.5, 0.46, 1.8], "40 to 60": [9.4, 0.282, 19.8, 0.47, 2.9], "60 to 80": [11.2, 0.22, 18.4, 0.49, 4.3], "80 to 100": [11.1, 0.179, 14.7, 0.49, 5.1], "100 to 120": [8.7, 0.132, 8.5, 0.45, 5.2], "120 to 140": [5.1, 0.083, 3.1, 0.32, 5.5], "140 to 160": [4.5, 0.06, 1.9, 0.22, 7.9], "160 to 180": [5.3, 0.056, 2.1, 0.22, 9.3], "180 to 200": [6.3, 0.049, 2.1, 0.23, 10.0], "200 to 220": [6.6, 0.043, 1.9, 0.21, 11.2], "220 to 240": [6.5, 0.039, 1.7, 0.2, 11.1], "240 to 260": [6.9, 0.032, 1.5, 0.17, 11.1], "260 to 280": [7.0, 0.027, 1.2, 0.16, 8.2], "280 to 300": [3.8, 0.016, 0.4, 0.09, 4.4], "300 to 320": [0.9, 0.006, 0.0, 0.04, 2.0]}}, "dielectric_response": {"method": "Perturbation theory in r²SCAN+rVV10 by our DFT code, on one shifted k-point, with the ions' part from the harmonic modes at Γ. One soft mode can dominate that part in a cell, so these are medians over cells 2, 3, 4, 5 and 6.", "known_error": "These weren't checked against measurements, and defect levels in a quenched cell's gap can inflate them. In 99 chalcogenide cells the electronic constant was a median 6% above that of a method in VASP, and the static one 9%. In cells 2, 3, 4, 5 and 6, the program warned that the k-points may be too few for this response.", "electronic_dielectric_constant": 12.2, "static_dielectric_constant": 22.5, "mean_born_charges_e": {"As": -0.63, "Ge": 1.98, "Se": -1.94}}, "run_times": ["r²SCAN+rVV10 relaxation, perturbation theory and Allen–Feldman sums in our DFT code (100 atoms): 817 s on 16 vCPUs (AMD EPYC).", "r²SCAN+rVV10 relaxation, perturbation theory with a field and Allen–Feldman sums in our DFT code, 5 runs (100 atoms): 896 to 1,015 s each on 16 vCPUs (AMD EPYC)."]}